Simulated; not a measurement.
{"formula": "KLaTi2O6", "space_group": "C2/c", "property": "refractive index and optical absorption", "method": {"name": "r²SCAN by independent particles, moved to HSE06's gap, without excitons, local fields, phonons or spin–orbit coupling", "program": "dft", "known_error": "In our tests on 54 crystals with direct gaps over 1.2 eV, it missed the refractive index measured below the gap by 3% on average, while Abbe numbers were about a quarter too high, and absorption near the edge was often only half the measured."}, "notes": ["r²SCAN misplaces the f levels of La, so the transitions from or to them are unreliable.", "The onsets share the error of HSE06's gap. In our tests on 35 oxides of early transition metals to which it gave over 4 eV, HSE06's gap was always wider than the measured one, mostly an edge of absorption, by 1.0 eV on average.", "Coordinates of k are in the reciprocal axes of the conventional cell.", "The remaining notes are on the crystal's structure and ground state.", "In a wide-gap oxide of Ti, V, Nb, Ta, Mo or W, the gap in r²SCAN is typically 0 to 15% below the measured edge of absorption, by our tests."], "values": {"refractive_index_at_long_wavelengths": 1.85, "electronic_permittivity": 3.43, "refractive_index_at_589_nm": 1.89, "refractive_index_at_589_nm_by_polarisation": {"at 31° from c": 1.84, "at 47° from a": 1.9, "along b": 1.92}, "birefringence_at_long_wavelengths": 0.067, "birefringence_at_589_nm": 0.072, "abbe_number": 34, "onset_of_direct_absorption_at_1_per_μm_eV": 5.89, "onset_above_band_gap_eV": 0.09, "onset_of_direct_absorption_at_10_per_μm_eV": 5.98, "direct_absorption_at_589_nm_per_μm": 0, "efficiency_of_an_ideal_solar_cell_0.5_μm_thick_by_direct_absorption_percent": 0.0}, "structure": {"cell": {"a": 10.789, "b": 10.371, "c": 6.171, "beta": 106.2}, "sites": [["K", "4e", 0, 0.1879, 0.25], ["La", "4e", 0, 0.6071, 0.25], ["Ti", "8f", 0.2079, 0.0822, 0.7653], ["O", "8f", 0.1172, 0.4206, 0.1428], ["O", "8f", 0.1463, 0.2384, 0.6946], ["O", "8f", 0.1525, 0.0164, 0.0041]], "relaxed_in": "r²SCAN", "starting_structure": "a calculated one from the Alexandria database"}, "ground_state": {"method": "r²SCAN", "program": "dft", "energy_above_hull_meV_per_atom": 95, "magnetic_order": "none"}, "notes_on_the_results": {"notes": ["Every transition is moved up by 1.21 eV, which makes the least direct gap 5.89 eV, as in HSE06. The band gap in HSE06 is 5.80 eV, and without phonons nothing is absorbed between the two.", "The transition across r²SCAN's least direct gap, at a point near k = (0.07, 0, 0.4), is weak: its Kane energy 2|p|²/m is 0.21 eV, as a mean over polarisations. The first transition at that point whose mean Kane energy is 1 eV or more lies 0.27 eV higher. But absorption is strong just above that gap, so the transition across the least direct gap doesn't describe the edge.", "The polarisations' onsets lie close together: their spread, from where one reaches 1 per μm to where all do, is 0.04 eV.", "Up to 13 eV, the mean ε₂, smoothed by 0.1 eV, has peaks of 4.5 at 6.6 eV and 6.3 at 9.2 eV.", "The remaining notes are on the crystal's structure and ground state.", "The crystal lies 95 meV per atom above another structure of this formula, one from our own calculations in space group P4/mmm."]}, "run_times": {"this_property": ["HSE06 single point with band energies (20 atoms, 18 k-points, bands at 6 k-points): 11 s on 16 vCPUs (AMD EPYC).", "r²SCAN single point with independent-particle optics (20 atoms, 48 k-points, 24-point k-mesh for the optics, 192 bands, k·p interpolation between the k-points): 2.5 min on 4 vCPUs (Intel Xeon).", "r²SCAN single point with independent-particle optics (20 atoms, 48 k-points, 1 k-point for the optics, 86 empty bands): 45 s on 4 vCPUs (Intel Xeon).", "Together these used 16 vCPU-minutes."]}}